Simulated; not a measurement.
{"formula": "Sr4Ru6O18Cl", "space_group": "I23", "property": "Mössbauer parameters", "of": {"nucleus": "99Ru"}, "method": {"name": "r²SCAN", "program": "dft", "known_error": "In our tests its isomer shifts missed 11 measured ones by 0.06 mm/s on average, of a range of 1.9."}, "notes": ["The parameters are for atoms at rest. Velocities are for the γ ray of 89.4 keV. The coupling is eQVzz, for the excited level's tabulated quadrupole moment Q of +231 mb (Stone, IAEA, INDC(NDS)-0833, 2021).", "The hyperfine field rests on the calculated magnetic order, leaves out its orbital and dipolar parts, which can be as large, and isn't given as a value. In our tests on two oxides, with parallel spins, it was 0.9 and 2.9 times the measured one.", "The isomer shift is against Ru metal, from the density at the nucleus by a straight line that is fitted to the measured shifts of 11 sites. Four of those are complex ions, which we calculated in salts of our own choice. We haven't compared this nucleus's calculated couplings with measured ones.", "The gradients are those of the magnetic state, whose order, uneven filling of the orbitals or slight distortion can give a site a gradient or an asymmetry that the structure's symmetry forbids.", "The gradient at Ru depends on how its open d shell is filled, which spin–orbit coupling, left out here, can change. In our tests on four salts of Fe with nearly degenerate d orbitals, the splittings were mostly 1.6 to 3 times too large.", "Where the asymmetry is near 1, the signs and Vzz's axis say little.", "A range runs over a site's atoms, which the magnetic state makes differ.", "The remaining notes are on the crystal's structure and ground state.", "Without a U, r²SCAN can turn an insulating oxide or halide with moments into a metal.", "r²SCAN can give a metal moments that are too large, or that the real one lacks, and can choose the wrong order."], "caution": "The crystal's structure or ground state is in some doubt; see the notes after the results.", "structure": {"cell": {"a": 9.264}, "sites": [["Sr", "8c", 0.1851, 0.1851, 0.1851], ["Ru", "12e", 0.1611, 0.5, 0], ["Cl", "2a", 0, 0, 0], ["O", "12d", 0.367, 0, 0], ["O", "24f", 0.023, 0.2881, 0.6644]], "relaxed_in": "r²SCAN", "starting_structure": "a calculated one from the Materials Project"}, "values": {"sites": {"Ru": {"isomer_shift_mm_per_s": {"from": -0.02, "to": 0.03}, "quadrupole_coupling_mm_per_s": {"from": 0.29, "to": 0.31}, "Vzz_1e21_V_per_m2": {"from": 3.76, "to": 4.01}, "asymmetry": {"from": 0.7, "to": 0.98}, "contact_hyperfine_field_T": null}}}, "ground_state": {"method": "r²SCAN", "program": "dft", "energy_above_hull_meV_per_atom": 0, "magnetic_order": "ferrimagnetic", "kind_of_order_is_decided_in_this_method": false}, "notes_on_the_results": {"notes": ["At Ru the asymmetry is so near 1 that the quadrupole coupling and Vzz have no sign.", "At Ru the calculation gives a contact hyperfine field of −47.6 to +43.8 T, counted as positive along the crystal's net spin moment.", "By Löwdin's projections, Ru's d orbitals hold 6.00 electrons, and dxy + dx²−y² − (dxz + dyz)/2 − dz² is +0.03, with z along the axis of Vzz. These counts move charge from anions to cations, so they compare only between sites with like neighbours, and to about 0.03 electron. A positive imbalance makes Vzz more positive, but uneven p orbitals, which aren't counted, often outweigh it.", "The remaining notes are on the crystal's structure and ground state.", "The magnetic order is undecided, since the lowest states are too close to rank with confidence.", "In its magnetic order, a distortion strains the crystal by up to 0.3% and shifts atoms by up to 0.01 Å, which is averaged out in the structure that is given.", "The ground state leaves out spin–orbit coupling, which is strong on Ru, and can change or remove the moments, and with them the order and any gap."]}, "run_times": {"this_property": ["r²SCAN single point with electric field gradients, 2 runs (29 atoms, spin-polarised): 48 s (5×5×5 k-mesh) and 1.9 min (256 k-points) on 16 vCPUs (AMD EPYC).", "r²SCAN single point (29 atoms, 6×6×6 k-mesh, spin-polarised): 1.9 min on 16 vCPUs (AMD EPYC).", "Together these used 73 vCPU-minutes."]}}